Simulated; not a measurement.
{"formula": "C10H16CoO10", "space_group": "P-1", "property": "dielectric response", "method": {"name": "r²SCAN+U+rVV10 (U = 2.3 eV on Co) finite displacements for the vibrations and the Born charges, by forces and Berry phases, and HSE06 perturbation theory for the electronic permittivity, at 0 K, in its magnetic order", "program": "dft", "known_error": "In our tests of this method on magnetic insulators in which HSE06 gave a value, most of them with a U, the electronic permittivity was typically 5% from the measured one (12 crystals, whose mean errors reached 10%), and the static one typically 7% (15, many measured at room temperature, whose mean errors reached 21%), but no tested crystal was molecular or hydrogen-bonded or was made of layers or chains."}, "notes": ["Perturbation theory here doesn't take r²SCAN with spin, so the electronic permittivity is HSE06's, on the same structure.", "Harmonic stretches of bonds to H lie several per cent above the real ones.", "Any group that turns in the real crystal, and would add to the static permittivity, is held here in one orientation.", "The indices and the reflectance, at normal incidence, hold well below the gap and above the vibrations, and the polarisability is by Clausius and Mossotti's relation. A single permittivity is a mean over directions, and the single index and the reflectance follow from the mean electronic permittivity. The principal indices are listed lowest first, and the birefringence is their spread.", "Tensors have x along a and y in the plane of a and b, and a Born tensor is that of the atom at its site's listed position, with a row for each direction of the field. An element's sites are numbered in the structure's order.", "The listed frequencies are harmonic, at Γ and transverse, with each degenerate set given once. Stability away from Γ wasn't calculated.", "The remaining notes are on the crystal's structure and ground state.", "In our tests on oxides, the gap in r²SCAN with a U missed measured ones by 0.5 eV on average, and was about as often too wide as too narrow.", "r²SCAN+U+rVV10 can choose the wrong magnetic order, or give one to a crystal that really has none."], "caution": "The crystal's structure or ground state is in some doubt; see the notes after the results.", "values": {"static_permittivity": 4.54, "electronic_permittivity": 2.62, "ionic_permittivity": 1.92, "refractive_index": 1.62, "principal_refractive_indices": [1.47, 1.646, 1.726], "birefringence": 0.256, "reflectance_below_the_gap": 0.056, "electronic_polarisability_Å3_per_formula_unit": 26.1, "static_permittivity_tensor": [[5.24, 1.0, 1.02], [1.0, 4.29, -0.09], [1.02, -0.09, 4.08]], "electronic_permittivity_tensor": [[2.63, 0.26, 0.3], [0.26, 2.58, -0.11], [0.3, -0.11, 2.64]], "born_charges_e": [{"site": "Co", "mean": 2.12, "tensor": [[1.92, -0.06, 0.01], [-0.12, 2.03, -0.24], [-0.03, -0.26, 2.41]]}, {"site": "H1", "mean": 0.14, "tensor": [[0.13, 0.01, -0.06], [-0.01, 0.17, 0.04], [-0.05, 0.02, 0.11]]}, {"site": "H2", "mean": 0.64, "tensor": [[0.43, 0.32, 0.16], [0.24, 1.05, 0.24], [0.12, 0.19, 0.44]]}, {"site": "H3", "mean": 0.68, "tensor": [[0.53, -0.12, 0.59], [-0.04, 0.43, -0.04], [0.38, -0.13, 1.09]]}, {"site": "H4", "mean": 0.01, "tensor": [[0, -0.12, 0.02], [-0.09, 0.05, 0.1], [-0.07, -0.08, -0.02]]}, {"site": "H5", "mean": 0.09, "tensor": [[0.1, -0.13, -0.05], [-0.13, 0.04, -0.02], [-0.02, -0.04, 0.12]]}, {"site": "H6", "mean": 0.65, "tensor": [[0.82, 0.31, -0.02], [0.35, 0.6, -0.18], [-0.11, -0.26, 0.53]]}, {"site": "H7", "mean": 0.59, "tensor": [[0.79, -0.11, 0.28], [-0.05, 0.47, -0.06], [0.27, -0.05, 0.5]]}, {"site": "H8", "mean": 0.0, "tensor": [[0.02, -0.07, -0.02], [0.12, -0.09, -0.04], [-0.06, -0.13, 0.08]]}, {"site": "C1", "mean": -0.16, "tensor": [[-0.24, -0.07, 0.12], [0.19, -0.07, 0.04], [-0.11, -0.3, -0.18]]}, {"site": "C2", "mean": -0.14, "tensor": [[-0.21, 0.27, -0.14], [-0.04, 0, -0.24], [0.05, 0.12, -0.21]]}, {"site": "C3", "mean": 1.71, "tensor": [[1.67, 0.9, 0.31], [1.1, 1.73, -0.67], [0.2, -0.86, 1.72]]}, {"site": "C4", "mean": 0.69, "tensor": [[0.98, -0.05, 1.11], [0.19, -0.06, 0.36], [0.91, 0.18, 1.14]]}, {"site": "C5", "mean": 0.5, "tensor": [[0.71, 0.7, -0.17], [0.29, 0.73, 0.17], [0.11, 0.6, 0.05]]}, {"site": "O1", "mean": -1.52, "tensor": [[-1.66, -0.76, -0.51], [-0.89, -1.6, -0.11], [-0.26, 0.13, -1.28]]}, {"site": "O2", "mean": -1.17, "tensor": [[-1.24, -0.1, -0.03], [-0.13, -1.25, -0.04], [0.07, 0.03, -1.02]]}, {"site": "O3", "mean": -1.41, "tensor": [[-1.14, -0.37, -0.03], [-0.34, -1.42, 0.86], [-0.14, 0.85, -1.69]]}, {"site": "O4", "mean": -1.13, "tensor": [[-1.09, -0.08, -0.51], [-0.15, -1.11, 0.02], [-0.32, 0.13, -1.18]]}, {"site": "O5", "mean": -1.22, "tensor": [[-1.57, -0.48, -1.05], [-0.54, -0.69, -0.3], [-0.96, -0.28, -1.42]]}], "infrared_active_frequencies_cm-1": [54, 87, 130, 154, 167, 180, 202, 205, 220, 236, 242, 278, 343, 357, 387, 399, 435, 503, 517, 538, 574, 618, 680, 702, 732, 817, 825, 858, 954, 960, 1018, 1020, 1032, 1081, 1143, 1242, 1252, 1339, 1368, 1439, 1448, 1466, 1534, 1544, 1594, 1614, 2978, 3051, 3153, 3204, 3261, 3441, 3499, 3573], "permittivity_that_each_adds": [0.01, 0.02, 0.17, 0.01, 0.12, 0.09, 0.09, 0.01, 0.04, 0.14, 0.18, 0.09, 0.06, 0.04, 0.04, 0.11, 0.0, 0.16, 0.0, 0.01, 0.1, 0.03, 0.11, 0.0, 0.04, 0.01, 0.01, 0.01, 0.0, 0.0, 0.01, 0.0, 0.0, 0.02, 0.0, 0.01, 0.02, 0.0, 0.01, 0.01, 0.0, 0.0, 0.01, 0.03, 0.01, 0.02, 0.0, 0.0, 0.0, 0.0, 0.01, 0.01, 0.02, 0.01], "other_optical_frequencies_cm-1": [87, 100, 113, 116, 138, 156, 182, 208, 217, 241, 245, 290, 304, 374, 390, 424, 487, 550, 571, 601, 618, 654, 694, 718, 734, 797, 822, 878, 909, 926, 937, 983, 1031, 1076, 1188, 1244, 1286, 1324, 1349, 1447, 1463, 1552, 1594, 1611, 1616, 1645, 2979, 3052, 3155, 3209, 3256, 3444, 3499, 3559], "highest_polar_longitudinal_frequency_cm-1": 3590}, "structure": {"cell": {"a": 4.816, "b": 5.573, "c": 11.721, "alpha": 93.82, "beta": 93.57, "gamma": 95.48}, "sites": [["Co", "1a", 0, 0, 0], ["H", "2i", 0.0329, 0.7011, 0.6459], ["H", "2i", 0.1594, 0.6915, 0.842], ["H", "2i", 0.2137, 0.366, 0.9232], ["H", "2i", 0.2794, 0.7268, 0.3897], ["H", "2i", 0.3344, 0.3673, 0.5108], ["H", "2i", 0.3951, 0.916, 0.849], ["H", "2i", 0.4528, 0.2943, 0.0132], ["H", "2i", 0.4963, 0.5691, 0.2988], ["C", "2i", 0.018, 0.8324, 0.5819], ["C", "2i", 0.1903, 0.2054, 0.5066], ["C", "2i", 0.1875, 0.7521, 0.2109], ["C", "2i", 0.2096, 0.0376, 0.5893], ["C", "2i", 0.3945, 0.7362, 0.3122], ["O", "2i", 0.0301, 0.3926, 0.7954], ["O", "2i", 0.2628, 0.8206, 0.8926], ["O", "2i", 0.2489, 0.9081, 0.1408], ["O", "2i", 0.2556, 0.3192, 1.0019], ["O", "2i", 0.4059, 0.0589, 0.6792]], "relaxed_in": "r²SCAN+U+rVV10 (U = 2.3 eV on Co)", "starting_structure": "a measured one from the Crystallography Open Database"}, "ground_state": {"method": "r²SCAN+U+rVV10", "program": "dft", "energy_above_hull_meV_per_atom": 147, "magnetic_order": "ferromagnetic", "kind_of_order_is_decided_in_this_method": false}, "notes_on_the_results": {"notes": ["Of the 1.92 that the ions add to the mean permittivity, 0.18 comes from the vibration at 242 cm⁻¹ (kinetic energy 60% O, 20% H and 13% C), 0.17 from that at 130 cm⁻¹ (71% O and 14% Co) and 0.16 from that at 503 cm⁻¹ (62% H and 30% O). The polar vibrations' mean frequency, weighted by what each adds and taken over inverse squares, is 249 cm⁻¹. That leaves out those under 130 cm⁻¹, which together add only 0.03.", "The lowest optical vibration's kinetic energy is 41% C, 35% O and 19% Co, and the highest one's 94% H.", "The structure's symmetry forbids piezoelectricity.", "For comparison, the crystal was relaxed again and calculated wholly in PBEsol, with a U of 3.32 eV on Co, without dispersion forces. Its volume there is 9.4% larger. Its gap on the k-mesh is then 2.68 eV. That gives a mean electronic permittivity of 2.63 and a static one of 4.23, with the lowest vibration at 48 cm⁻¹. That relaxation, and any run in PBEsol with phonons or Berry phases, count in this record's times, but not in its values.", "The remaining notes are on the crystal's structure and ground state.", "Its volume ends 6% smaller than in the measured structure from which it began. The calculation leaves out thermal and zero-point expansion.", "The lowest calculated mixture of competing phases rests on the fitted energy of Co, with which that metal's compounds are usually off by 0.1 eV for each of its atoms, and seldom by over 0.3. Alloys and other metal-rich compounds of Co are left out in r²SCAN+U+rVV10, and one of them might lower the mixture.", "The magnetic order is undecided, since the lowest states are too close to rank with confidence."]}, "run_times": {"this_property": ["r²SCAN+U+rVV10 finite-difference Γ-point phonons with their ground state (37 atoms, 32 k-points, spin-polarised): 14 min on 16 vCPUs (AMD EPYC).", "r²SCAN+U+rVV10 single point with Berry-phase polarisation, 112 runs (37 atoms, 40 k-points, spin-polarised): 11 to 50 s each on 16 vCPUs, summing to 44 min.", "HSE06 single point (37 atoms, 9 k-points, spin-polarised): 27 s on 16 vCPUs (AMD EPYC).", "HSE06 DFPT permittivity and Born charges with their ground state (37 atoms, 9 k-points, further k-points of its own for the field's response, spin-polarised): 6.3 min on 16 vCPUs (Intel Xeon).", "PBEsol+U single point, 2 runs (37 atoms, 32 k-points, spin-polarised): 9 to 15 s each on 16 vCPUs.", "PBEsol+U search for the lowest filling of the orbitals (37 atoms, 9 k-points, spin-polarised, light settings): 3.0 min on 4 vCPUs (Intel Xeon).", "PBEsol+U relaxation, 3 runs (37 atoms, spin-polarised): from 15 s (30 k-points, 2 steps) to 2.3 min (32 k-points, 19 steps) on 16 vCPUs (Intel Xeon), summing to 3.2 min.", "PBEsol+U single point with band energies, 3 runs (37 atoms, 144 k-points, spin-polarised): from 18 s (bands at 15 k-points) to 59 s (bands at 131 k-points) on 16 vCPUs, summing to 1.7 min.", "PBEsol+U DFPT Γ-point phonons, permittivity and Born charges with their ground state (37 atoms, 48 k-points, further k-points of its own for the field's response, spin-polarised): 4.8 min on 16 vCPUs (AMD EPYC).", "Together these used 20 vCPU-hours."]}}